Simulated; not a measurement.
{"formula": "NaZnCrO4", "space_group": "I-4", "property": "effective masses", "method": {"name": "r²SCAN+U without spin–orbit coupling or phonons, as the bare bands' conductivity masses, averaged over each edge's carriers at 300 K", "program": "The DFT code and BoltzTraP2 26.3.1"}, "notes": ["A carrier's mass is the harmonic mean over directions.", "The distance to the next band is the least at one k-point, among the states within 0.1 eV of the edge.", "A density-of-states mass is that of one band with both spins which would hold as many carriers.", "The moments are held in their order, which a real crystal may have lost at 300 K. Another order, even of nearly the same energy, can halve or double a heavy mass.", "These masses can depend strongly on the U, and with the same U two codes differed by a quarter in one of our tests. Real carriers in such a crystal may hop as small polarons, which are left out.", "Coordinates of k are in the reciprocal axes of the conventional cell.", "The remaining notes are on the crystal's structure and ground state.", "r²SCAN+U can choose the wrong magnetic order, or give one to a crystal that really has none."], "caution": "Some of these results are doubtful; see the notes after them.", "structure": {"cell": {"a": 5.17, "c": 7.911}, "sites": [["Na", "2a", 0, 0, 0], ["Zn", "2b", 0, 0, 0.5], ["Cr", "2c", 0, 0.5, 0.25], ["O", "8g", 0.1565, 0.284, 0.3755]], "relaxed_in": "r²SCAN+U (U = 1 eV on Cr)", "starting_structure": "a calculated one from the Alexandria database"}, "values": {"electron_mass_mₑ": 5.1, "electron_masses_by_direction_mₑ": {"in the ab plane": 5.9, "along c": 4.0}, "electron_density_of_states_mass_mₑ": 2.8, "effective_density_of_conduction_states_at_300_K_per_cm3": 1.2e+20, "conduction_bottom_at": "zone-boundary point k = (0, 0, 1)", "distance_to_the_next_conduction_band_of_its_spin_eV": 1.66, "distance_to_the_conduction_bottom_of_the_other_spin_eV": 0.88, "hole_mass_mₑ": 3.5, "hole_masses_by_direction_mₑ": {"in the ab plane": 2.5, "along c": 20}, "hole_density_of_states_mass_mₑ": 6.4, "effective_density_of_valence_states_at_300_K_per_cm3": 4e+20, "valence_top_at": "zone-boundary point k = (0.5, 0.5, 0)", "distance_to_the_next_valence_band_of_its_spin_eV": 1.96, "distance_to_the_valence_top_of_the_other_spin_eV": 2.09}, "ground_state": {"method": "r²SCAN+U", "program": "dft", "energy_above_hull_meV_per_atom": 121, "magnetic_order": "ferromagnetic", "kind_of_order_is_decided_in_this_method": false}, "notes_on_the_results": {"notes": ["The gap of these bands, 0.61 eV, is well under HSE06's, 2.35, but HSE06 can overstate the gaps of such compounds, so either may be the nearer.", "The remaining notes are on the crystal's structure and ground state.", "The magnetic order is undecided, since the lowest states are too close to rank with confidence.", "The gap depends on the order: in r²SCAN+U and on the same k-points, another state, with opposed spins and no net moment, has a gap that is 0.11 eV wider.", "In our tests on oxides of tetravalent or pentavalent Cr, so narrow a gap in r²SCAN with a U was typically a quarter of HSE06's. So it may be several times too narrow, though the only one that we could set against measurement was too wide."], "on_the_method": {"known_error": "We have no test on magnets or on bands as narrow as its electrons' and holes', whose masses depend strongly on the functional and the U, and whose real carriers often hop as small polarons."}}, "run_times": {"this_property": ["r²SCAN+U single point with band energies, 5 runs (7 atoms, 400 k-points, spin-polarised): from 11 s (bands at 78 k-points) to 32 s (bands at 295 k-points) on 16 vCPUs (Intel Xeon), summing to 97 s.", "r²SCAN+U single point with band energies (7 atoms, 400 k-points, bands at 1 k-point, spin-polarised): 17 s on 4 vCPUs (Intel Xeon).", "BoltzTraP2, band interpolation and Boltzmann transport (7 atoms, 2 bands, 595 irreducible k-points): 8 s on 4 vCPUs (AMD EPYC).", "Together these used 28 vCPU-minutes."]}}